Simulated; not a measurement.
{"formula": "Mn2Pd8Ga", "space_group": "Immm", "property": "Bader charges", "method": {"name": "r²SCAN, with Bader's analysis of the density", "program": "our DFT code", "known_error": "In our tests on over 100 crystals, our DFT code's and VASP's mean charges of an element differed by 0.01 e in the median, and by about 0.3 e at most, in perchlorates, where our DFT code's match a calculation with all the electrons."}, "notes": ["Sites are numbered by element in the order of the structure's list, and are given only where an element's atoms differ by 0.05 e or more.", "A Bader charge is not an oxidation state: in a salt it's usually smaller, and in an alloy it also counts how the atoms share the space.", "Our own script averages the atoms' charges, and gives any maximum of the density on a bond between two like atoms of a non-metal or metalloid to those atoms.", "Electrons between the atoms, as in an electride, count as an atom's unless the density has a maximum there.", "The remaining notes are on the crystal's structure and ground state.", "r²SCAN can give a metal moments that are too large, or that the real one lacks, and can choose the wrong order."], "values": {"mean_charges_e": {"Mn": 0.93, "Pd": -0.32, "Ga": 0.67}, "charges_of_unlike_sites_e": {"Pd1": -0.25, "Pd2": -0.29, "Pd3": -0.36}, "mean_basin_volumes_Å3": {"Mn": 10.6, "Pd": 16.8, "Ga": 11.8}}, "structure": {"cell": {"a": 4.251, "b": 6.951, "c": 11.307}, "sites": [["Mn", "4i", 0, 0, 0.2009], ["Pd", "4g", 0, 0.1894, 0], ["Pd", "4j", 0.5, 0, 0.3573], ["Pd", "8l", 0, 0.2834, 0.3494], ["Ga", "2c", 0.5, 0.5, 0]], "relaxed_in": "r²SCAN", "starting_structure": "a calculated one from the Alexandria database"}, "ground_state": {"method": "r²SCAN", "program": "our DFT code", "energy_above_hull_meV_per_atom": 99, "magnetic_order": "antiferromagnetic"}, "run_times": {"this_property": ["Our DFT code, r²SCAN single point with Bader charges (11 atoms, 540 k-points, spin-polarised): 2.4 min on 16 vCPUs (Intel Xeon)."]}}